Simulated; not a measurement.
{"formula": "Pd12Cu3Al", "space_group": "P4/mmm", "property": "relaxed structure and formation energy", "method": {"name": "r²SCAN", "program": "dft", "known_error": "On alloys and other crystals with few anions or none in our tests, it missed measured formation enthalpies by 0.05 eV per atom and volumes by 1.5% on average. Its competing phases and elements may have used any of our builds. Put on one zero, their energies agreed within 0.13 meV per atom in nine of ten, but about one magnetic run in fifty ended in another state."}, "notes": ["A learned potential took the relaxation's first steps, and DFT finished it. No distortion of lower symmetry was looked for, except any that an order of spins or orbitals brings, so the crystal may be unstable against one.", "The hull is built from a list of measured and predicted phases of these elements, in the same method. Most of those were relaxed by a learned potential and then loosely by DFT, which in a few left the potential's cell as it was.", "In our tests the cohesive energies of 22 transition metals missed by 0.4 eV per atom on average, and a compound carries its elements' errors in proportion.", "The states at the Fermi level are averaged over about 0.1 eV.", "A label such as Pd1 counts that element's sites, in the structure's order.", "The formation energy is relative to fcc Pd (ferromagnetic in r²SCAN, unlike the real metal; the moments lower that metal by about 10 meV per Pd atom), fcc Cu and fcc Al.", "Our list of phases has no other structure of this formula, so none was compared."], "values": {"formation_energy_eV_per_atom": -0.197, "energy_above_hull_meV_per_atom": 27, "cohesive_energy_eV_per_atom": 4.23, "band_gap_eV": 0.0, "states_at_fermi_level_per_eV_per_atom": 1.05, "unenhanced_sommerfeld_coefficient_mJ_per_K2_per_mol_of_atoms": 2.46, "density_g_per_cm3": 10.91, "volume_Å3_per_atom": 14.22, "magnetic_order": "none", "dimensions_of_bonding": 3, "is_polar": false, "nearest_neighbours_Å": {"Pd–Cu": 2.71, "Pd–Pd": 2.71, "Pd–Al": 2.72}, "neighbours": {"Pd1, Pd3 and Pd4": "8 Pd at 2.71 to 2.73 Å and 4 Cu at 2.71 to 2.72 Å [cuboctahedron]", "Pd2": "8 Pd at 2.72 Å and 4 Al at 2.72 Å [cuboctahedron]", "Pd5": "8 Pd (6 at 2.72 and 2 at 2.73 Å), 2 Al at 2.72 Å and 2 Cu at 2.73 Å [cuboctahedron]", "Cu1 and Cu2": "12 Pd at 2.71 to 2.73 Å [cuboctahedron]", "Al": "12 Pd at 2.72 Å [cuboctahedron]"}, "shortest_distances_of_other_pairs_Å": {"Cu–Cu": 3.82, "Cu–Al": 3.85, "Al–Al": 3.85}, "lowest_mixture_of_other_formulas": [{"formula": "Pd6Cu2Al", "space_group": "Fmmm", "share_of_atoms": 0.562, "formation_energy_eV_per_atom": -0.371, "structure_is_from": "Alexandria"}, {"formula": "Pd", "share_of_atoms": 0.312}, {"formula": "PdCu", "space_group": "Pm-3m", "share_of_atoms": 0.125, "formation_energy_eV_per_atom": -0.124, "structure_is_from": "the Materials Project"}], "energy_above_that_mixture_meV_per_atom": 27}, "structure": {"cell": {"a": 3.851, "c": 15.343}, "sites": [["Pd", "1a", 0, 0, 0], ["Pd", "1b", 0, 0, 0.5], ["Pd", "2g", 0, 0, 0.2491], ["Pd", "4i", 0, 0.5, 0.1243], ["Pd", "4i", 0, 0.5, 0.3749], ["Cu", "1c", 0.5, 0.5, 0], ["Cu", "2h", 0.5, 0.5, 0.2492], ["Al", "1d", 0.5, 0.5, 0.5]], "relaxed_in": "r²SCAN", "before_relaxation": {"source": "a calculated one from the Alexandria database", "space_group": "P4/mmm", "cell": {"a": 3.9, "c": 15.522}, "sites": [["Pd", "1a", 0, 0, 0], ["Pd", "1b", 0, 0, 0.5], ["Pd", "2g", 0, 0, 0.2496], ["Pd", "4i", 0, 0.5, 0.1247], ["Pd", "4i", 0, 0.5, 0.3754], ["Cu", "1c", 0.5, 0.5, 0], ["Cu", "2h", 0.5, 0.5, 0.2499], ["Al", "1d", 0.5, 0.5, 0.5]]}}, "notes_on_the_results": {"notes": ["The relaxed crystal is itself among the listed phases, one from Alexandria.", "No lower state came from starting with parallel or opposed spins. The first, coarse run had moments, which died in the relaxation."]}, "run_times": {"relaxation_and_ground_state": ["The learned potential PET-MAD, first guess at the structure, which DFT may not use (16 atoms): 13 s on 4 vCPUs (Intel Xeon).", "r²SCAN single point, 3 runs (16 atoms): from 16 s (196 k-points, light settings) to 19 s (243 k-points, light settings) on 4 vCPUs (Intel Xeon), summing to 53 s.", "r²SCAN single point, 19 runs: from 7 s (16 atoms, 243 k-points, spin-polarised, light settings) to 38 s (32 atoms, 98 k-points, spin-polarised, light settings) on 16 vCPUs, summing to 6.1 min.", "r²SCAN relaxation, 2 runs (16 atoms, 196 k-points, spin-polarised, 4 steps): 35 to 39 s each on 16 vCPUs (Intel Xeon).", "r²SCAN single point with band energies (16 atoms, 196 k-points, bands at 111 k-points): 19 s on 16 vCPUs (Intel Xeon).", "Together these used 2.1 vCPU-hours."]}}